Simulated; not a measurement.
{"formula": "InSn2Br5", "space_group": "I4/mcm", "property": "Seebeck coefficient against doping and temperature", "of": {"carriers": "electrons"}, "method": {"name": "Boltzmann equation at a constant relaxation time, on r²SCAN's bands with spin–orbit coupling and without rVV10", "program": "The DFT code and BoltzTraP2 26.3.1", "known_error": "In our only tests with gaps over 1 eV in r²SCAN, on three oxides and TiCoSb, whose gaps reach 2.2 eV, it fell short of all 14 measured coefficients, typically by a third."}, "notes": ["BoltzTraP2 interpolated the bands from 268 k-points that symmetry leaves distinct, and misses further points near the edges by about 1 meV.", "Each mass is that of one parabolic band with as many electrons and the same conductivity or Seebeck coefficient.", "While one sign of carrier conducts, the coefficient depends on how the relaxation time changes with energy, and not on its length. The second set of values has scattering in proportion to the density of states, which in doped crystals missed measurements by more, nearly always falling short, and sometimes had the wrong sign.", "Doping only moves the Fermi level in the static crystal's bands, which is crude at 10²¹ per cm³. Phonon drag and polarons are left out, and whether the crystal can be so doped or so heated isn't calculated.", "The remaining notes are on the crystal's structure and ground state.", "The gap of a halide in r²SCAN+rVV10 is typically 25 to 35% too narrow, by our tests."], "caution": "Some of these results are doubtful; see the notes after them.", "structure": {"cell": {"a": 8.277, "c": 14.22}, "sites": [["In", "4a", 0, 0, 0.25], ["Sn", "8h", 0.1742, 0.6742, 0], ["Br", "4c", 0, 0, 0], ["Br", "16l", 0.1605, 0.6605, 0.3602]], "relaxed_in": "r²SCAN+rVV10", "starting_structure": "a calculated one from the Materials Project"}, "values": {"net_doping_per_cm3": [1e+18, 1e+19, 1e+20, 1e+21], "seebeck_coefficient_microvolt_per_K": {"300 K": [-493, -296, -107, -42], "600 K": [-565, -368, -177, -72], "900 K": [-623, -426, -234, -98]}, "seebeck_coefficient_with_scattering_by_density_of_states_microvolt_per_K": {"300 K": [-466, -271, -90, -3], "600 K": [-529, -331, -134, 1], "900 K": [-568, -370, -173, -22]}, "seebeck_coefficient_by_axis_microvolt_per_K": {"a": {"300 K": [-493, -296, -107, -41], "600 K": [-565, -367, -176, -70], "900 K": [-622, -424, -233, -96]}, "c": {"300 K": [-409, -212, -63, -104], "600 K": [-740, -551, -419, -146], "900 K": [-825, -628, -427, -173]}}, "conductivity_over_relaxation_time_1e18_per_ohm_m_s": {"300 K": [0.06, 0.6, 5.6, 31], "600 K": [0.052, 0.52, 4.8, 30], "900 K": [0.043, 0.43, 4.1, 28]}, "conductivity_over_relaxation_time_by_axis_1e18_per_ohm_m_s": {"a": {"300 K": [0.09, 0.89, 8.3, 46], "600 K": [0.078, 0.77, 7.2, 44], "900 K": [0.065, 0.64, 6.1, 41]}, "c": {"300 K": [0.00035, 0.0031, 0.012, 2.0], "600 K": [0.00033, 0.0033, 0.038, 1.9], "900 K": [0.00074, 0.0075, 0.086, 1.8]}}, "fermi_level_above_the_conduction_band_bottom_eV": {"300 K": [-0.09, -0.03, 0.06, 0.3], "600 K": [-0.23, -0.11, 0.03, 0.28], "900 K": [-0.39, -0.21, -0.02, 0.26]}, "conductivity_mass_in_electron_masses": {"300 K": [0.47, 0.47, 0.51, 0.9], "600 K": [0.54, 0.55, 0.58, 0.95], "900 K": [0.65, 0.65, 0.69, 1.0]}, "seebeck_mass_in_electron_masses": {"300 K": [1.0, 0.98, 0.84, 1.4], "600 K": [0.87, 0.87, 0.84, 1.2], "900 K": [0.91, 0.91, 0.92, 1.2]}, "highest_power_factor_over_relaxation_time_1e10_W_per_m_K2_s": {"300 K": 7.5, "600 K": 15, "900 K": 28}, "doping_at_that_power_factor_per_cm3": {"300 K": 4e+19, "600 K": 9e+20, "900 K": 6e+20}, "seebeck_coefficient_at_that_power_factor_microvolt_per_K": {"300 K": -170, "600 K": -75, "900 K": -122}, "with_a_coefficient_of_at_least_100_microvolt_per_K": {"highest_power_factor_over_relaxation_time_1e10_W_per_m_K2_s": {"600 K": 15}, "doping_at_that_power_factor_per_cm3": {"600 K": 1e+20}, "seebeck_coefficient_at_that_power_factor_microvolt_per_K": {"600 K": -162}}, "gap_of_these_bands_eV": 2.32}, "ground_state": {"method": "r²SCAN+rVV10", "program": "dft", "energy_above_hull_meV_per_atom": 0, "magnetic_order": "none"}, "notes_on_the_results": {"notes": ["The bands have a gap of 2.32 eV, against a gap of 2.37 eV without spin–orbit coupling.", "Within 0.3 eV of their bottom, the conduction bands have minima at the zone-boundary point k = (0, 0, 1) (one valley). Here k is in the reciprocal axes of the conventional cell. Valleys with a barrier of under 15 meV between them count as one.", "The values without an axis are for grains of all orientations side by side. It can conduct under 5% as well along c as it does at best, so the coefficient there is of little use.", "The highest power factor is sought among the dopings of 10¹⁷ to 10²¹ per cm³ that give the coefficient the carriers' own sign, and leave the Fermi level within 0.5 eV of the gap. At 600 K its coefficient is under 100 μV/K in size, so the carriers' own conduction of heat would leave a poor thermoelectric."]}, "run_times": {"this_property": ["r²SCAN single point, 2 runs (16 atoms): 11 s (3×3×3 k-mesh) and 11 s (75 k-points) on 4 vCPUs (AMD EPYC).", "r²SCAN single point with band energies (16 atoms, 3×3×3 k-mesh, bands at 38 k-points): 12 s on 16 vCPUs (AMD EPYC).", "r²SCAN single point with band energies, 2 runs (16 atoms, 3×3×3 k-mesh): 11 s (bands at 10 k-points) and 17 s (bands at 26 k-points) on 4 vCPUs (AMD EPYC).", "r²SCAN+SOC single point with band energies, 3 runs (16 atoms, 3×3×3 k-mesh): from 20 s (bands at 12 k-points) to 3.1 min (bands at 202 k-points) on 16 vCPUs (Intel Xeon), summing to 6.2 min.", "BoltzTraP2, band interpolation and Boltzmann transport (16 atoms, 14 bands, 268 irreducible k-points): 4 s on 4 vCPUs (AMD EPYC).", "BoltzTraP2, band interpolation and search for valleys (16 atoms, 14 bands, 268 irreducible k-points): 2 s on 4 vCPUs (AMD EPYC).", "Together these used 1.8 vCPU-hours."]}}